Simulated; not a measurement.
{"formula": "BaZn4Sn3", "space_group": "P4/mmm", "property": "electric field gradients and quadrupole couplings", "method": {"name": "r²SCAN", "program": "dft", "known_error": "In our tests on 74 crystals, 83 quadrupole couplings of various elements lay typically 10% from the measured ones, and within 25% four times in five, though small ones can be far off."}, "notes": ["The gradients are for atoms at rest. Vzz is the tensor's principal value of largest size. A coupling is the size of eQVzz/h, for the isotope's tabulated quadrupole moment Q (Stone, IAEA, INDC(NDS)-0833, 2021). A site's number counts its element's sites in the structure's order.", "Spin–orbit coupling is left out, which can move the gradients at and beside Sn. In our tests it moved some heavy elements' by next to nothing, and Bi's in Bi₂Se₃ by over half.", "The remaining notes are on the crystal's structure and ground state.", "r²SCAN puts grey tin, the reference for Sn, about 0.1 eV per atom too far below white tin, the metal (against the real difference in Mehl et al., arXiv:2010.07168). So a metal's formation energy can be about 0.1 eV too high for each Sn atom, as our fit to measured intermetallics also finds, with a wide scatter. That changes its energy above the hull only where elemental Sn is a competing phase."], "caution": "Some of these results are doubtful; see the notes after them.", "values": {"sites": {"Ba": {"Vzz_1e21_V_per_m2": 0.99, "asymmetry": 0.0, "isotope": "137Ba", "quadrupole_coupling_size_MHz": 5.62, "highest_NQR_line_MHz": 2.81}, "Zn": {"Vzz_1e21_V_per_m2": -2.15, "asymmetry": 0.53, "Vzz_axis": "along c (towards a neighbouring Zn)", "isotope": "67Zn", "quadrupole_coupling_size_MHz": 6.36, "highest_NQR_line_MHz": 1.82}, "Sn1": {"Vzz_1e21_V_per_m2": -6.26, "asymmetry": 0.0}, "Sn2": {"Vzz_1e21_V_per_m2": 9.09, "asymmetry": 0.0}}}, "structure": {"cell": {"a": 4.868, "c": 8.13}, "sites": [["Ba", "1a", 0, 0, 0], ["Zn", "4i", 0, 0.5, 0.3325], ["Sn", "1b", 0, 0, 0.5], ["Sn", "2h", 0.5, 0.5, 0.1768]], "relaxed_in": "r²SCAN", "starting_structure": "a calculated one from the Open Quantum Materials Database"}, "ground_state": {"method": "r²SCAN", "program": "dft", "energy_above_hull_meV_per_atom": 57, "magnetic_order": "none"}, "notes_on_the_results": {"notes": ["At Ba, Sn1 and Sn2, a coarser mesh of k-points may change the gradient by up to a quarter, or by 0.04 × 10²¹ V/m² where it is small."]}, "run_times": {"this_property": ["r²SCAN single point with electric field gradients (8 atoms, 2,016 k-points): 14 s on 16 vCPUs (AMD EPYC).", "r²SCAN single point with electric field gradients (8 atoms, 968 k-points): 22 s on 4 vCPUs (AMD EPYC).", "Together these used 5.2 vCPU-minutes."]}}